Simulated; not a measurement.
{"formula": "Ti5Fe4Ru", "space_group": "P4/mmm", "property": "relaxed structure and formation energy", "method": {"name": "r²SCAN", "program": "dft", "known_error": "On alloys and other crystals with few anions or none in our tests, it missed measured formation enthalpies by 0.05 eV per atom and volumes by 1.5% on average. Its competing phases and elements may have used any of our builds. Put on one zero, their energies agreed within 0.13 meV per atom in nine of ten, but about one magnetic run in fifty ended in another state."}, "notes": ["A learned potential took the relaxation's first steps, and DFT finished it. No distortion of lower symmetry was looked for, except any that an order of spins or orbitals brings, so the crystal may be unstable against one.", "The hull is built from a list of measured and predicted phases of these elements, in the same method. Most of those were relaxed by a learned potential and then loosely by DFT, which in a few left the potential's cell as it was.", "In our tests the cohesive energies of 22 transition metals missed by 0.4 eV per atom on average, and a compound carries its elements' errors in proportion.", "The states at the Fermi level are averaged over about 0.1 eV.", "A label such as Ti1 counts that element's sites, in the structure's order.", "The formation energy is relative to ω-Ti (lower in r²SCAN than its usual form), ferromagnetic bcc Fe and hcp Ru.", "Our list of phases has no other structure of this formula, so none was compared.", "r²SCAN puts the magnetic metals Cr, Fe and Co too low in energy beside many of their compounds, so one that has been made can seem unstable, most of all where that element is among its competing phases. In our tests, the formation energies of CoSb, Co₂P, Zr₂Co, HfCo₂, FeGe, FeSi and Cr₃Si lay about 0.1 to 0.2 eV per atom above measured ones, but those of Pt's alloys with Cr or Fe (CrPt₃, FePt, FePt₃ and Fe₃Pt) lay about as far below."], "structure": {"cell": {"a": 2.969, "c": 14.822}, "sites": [["Ti", "1a", 0, 0, 0], ["Ti", "2g", 0, 0, 0.1972], ["Ti", "2g", 0, 0, 0.3948], ["Fe", "2h", 0.5, 0.5, 0.0987], ["Fe", "2h", 0.5, 0.5, 0.2961], ["Ru", "1d", 0.5, 0.5, 0.5]], "relaxed_in": "r²SCAN", "before_relaxation": {"source": "a calculated one from the Alexandria database", "space_group": "P4/mmm", "cell": {"a": 2.983, "c": 14.895}, "sites": [["Ti", "1a", 0, 0, 0], ["Ti", "2g", 0, 0, 0.1969], ["Ti", "2g", 0, 0, 0.3943], ["Fe", "2h", 0.5, 0.5, 0.0987], ["Fe", "2h", 0.5, 0.5, 0.2959], ["Ru", "1d", 0.5, 0.5, 0.5]]}}, "values": {"formation_energy_eV_per_atom": -0.338, "energy_above_hull_meV_per_atom": 13, "cohesive_energy_eV_per_atom": 5.18, "band_gap_eV": 0.0, "states_at_fermi_level_per_eV_per_atom": 0.2, "unenhanced_sommerfeld_coefficient_mJ_per_K2_per_mol_of_atoms": 0.46, "density_g_per_cm3": 7.17, "volume_Å3_per_atom": 13.06, "magnetic_order": "none", "dimensions_of_bonding": 3, "is_polar": false, "nearest_neighbours_Å": {"Ti–Fe": 2.56, "Ti–Ru": 2.61}, "neighbours": {"Ti1": "8 Fe at 2.56 Å and 6 Ti (2 at 2.92 and 4 at 2.97 Å)", "Ti2": "8 Fe at 2.56 Å and 6 Ti (1 at 2.92, 1 at 2.93 and 4 at 2.97 Å)", "Ti3": "4 Fe at 2.56 Å, 4 Ru at 2.61 Å and 6 Ti (1 at 2.93, 4 at 2.97 and 1 at 3.12 Å)", "Fe1": "8 Ti at 2.56 Å and 6 Fe (2 at 2.93 and 4 at 2.97 Å)", "Fe2": "8 Ti at 2.56 Å, 5 Fe (1 at 2.93 and 4 at 2.97 Å) and 1 Ru at 3.02 Å", "Ru": "8 Ti at 2.61 Å, 4 Ru at 2.97 Å and 2 Fe at 3.02 Å"}, "lowest_mixture_of_other_formulas": [{"formula": "TiFe", "space_group": "Pm-3m", "share_of_atoms": 0.8, "formation_energy_eV_per_atom": -0.228, "structure_is_from": "the Materials Project"}, {"formula": "TiRu", "space_group": "Pm-3m", "share_of_atoms": 0.2, "formation_energy_eV_per_atom": -0.839, "structure_is_from": "the Materials Project"}], "energy_above_that_mixture_meV_per_atom": 13}, "notes_on_the_results": {"notes": ["The relaxed crystal is itself among the listed phases, one from Alexandria.", "No lower state came from starting with parallel or opposed spins. The first, coarse run had moments, which died in the relaxation.", "Its electrons could fill whole bands, but these overlap the next by at least 1.03 eV."]}, "run_times": {"relaxation_and_ground_state": ["The learned potential PET-OMat, first guess at the structure, which DFT may not use (10 atoms): 9 s on 4 vCPUs (AMD EPYC).", "r²SCAN single point, 11 runs (10 atoms): from 7 s (288 k-points, light settings) to 35 s (288 k-points, spin-polarised, light settings) on 4 vCPUs (AMD EPYC), summing to 4.0 min.", "r²SCAN single point, 6 runs (20 atoms, spin-polarised, light settings): from 12 s (144 k-points) to 19 s (128 k-points) on 16 vCPUs (AMD EPYC), summing to 94 s.", "r²SCAN relaxation, 4 runs (10 atoms, spin-polarised): from 18 s (324 k-points, 5 steps) to 34 s (288 k-points, 12 steps) on 16 vCPUs (AMD EPYC), summing to 1.8 min.", "r²SCAN single point (10 atoms, 256 k-points, spin-polarised, light settings): 42 s on 4 vCPUs (AMD EPYC).", "r²SCAN single point (20 atoms, 128 k-points, spin-polarised, light settings): 2.8 min on 16 vCPUs (AMD EPYC).", "r²SCAN single point with band energies (10 atoms, 507 k-points, bands at 169 k-points): 10 s on 16 vCPUs (AMD EPYC).", "Together these used 2.0 vCPU-hours."]}}